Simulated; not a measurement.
{"formula": "CsPbCl3", "space_group": "Pnma", "property": "phonon spectrum", "method": {"name": "harmonic phonons by finite displacements in r²SCAN+rVV10", "program": "The DFT code for the forces and phonopy 4.13 for the interpolation, with our own scripts for the force constants and sums", "known_error": "In our tests of r²SCAN on insulators without moments, the highest optical frequency at Γ, without any longitudinal shift, was typically 1.3% from the measured one (91 crystals) and the entropy at 298 K 1.2% (62), with nine in ten within about 6 and 4%, but one soft polar mode was 30% too low."}, "notes": ["The force constants are from frozen waves at 8 distinct wavevectors, on a superlattice that is at least 15 Å across.", "The LO–TO splitting is from Born charges and ε∞ found by perturbation theory with r²SCAN.", "The sums over the modes are given whether or not the crystal survives to each temperature, and leave out anharmonicity and thermal expansion.", "An instability between the calculated wavevectors could be missed, as could a weak one to a uniform strain.", "The Debye temperature is that of a Debye spectrum with the same mean frequency, and can lie far from the usual one, which rests on the sound waves.", "The dispersion's lines are in the reciprocal axes of the conventional cell, and run from Γ up to the wave that doubles the primitive cell. A point with * is interpolated, which is least sure for the lowest branches, and can make a real mode imaginary. At ζ = 0 the longitudinal modes have their shift for that direction.", "Wavevectors q are in the reciprocal axes of the conventional cell.", "The vibrations are calculated without spin–orbit coupling, which can shift them with such heavy atoms.", "The remaining notes are on the crystal's structure and ground state.", "Without spin–orbit coupling, the gap in r²SCAN+rVV10 of a halide of Tl or Pb is typically about 10% too narrow.", "With spin–orbit coupling a gap in r²SCAN+rVV10 is usually too narrow, so it needn't be nearer the real one than the gap without."], "caution": "Some of these results are doubtful; see the notes after them.", "values": {"has_imaginary_modes": null, "highest_frequency_cm-1": 251, "optical_frequencies_at_gamma_cm-1": [27, 31, 32, 33, 33, 35, 37, 37, 44, 45, 46, 47, 49, 51, 51, 53, 56, 57, 58, 60, 61, 65, 70, 71, 75, 76, 78, 80, 81, 82, 85, 87, 92, 95, 101, 103, 106, 106, 107, 108, 108, 110, 110, 110, 111, 112, 113, 114, 115, 122, 128, 203, 204, 205, 237, 243, 251], "frequencies_at_zone_boundary_cm-1": {"q = (0, 1/2, 1/2)": [11, 11, 22, 22, 29, 29, 33, 33, 37, 37, 38, 38, 55, 55, 55, 55, 61, 61, 62, 62, 64, 64, 65, 65, 68, 68, 70, 70, 76, 76, 76, 76, 83, 83, 89, 89, 96, 96, 100, 100, 105, 105, 108, 108, 118, 118, 119, 119, 171, 171, 171, 171, 173, 173, 173, 173, 234, 234, 235, 235], "q = (1/2, 0, 1/2)": [13, 13, 28, 28, 29, 29, 29, 29, 34, 34, 34, 34, 35, 35, 38, 38, 39, 39, 61, 61, 62, 62, 64, 64, 66, 66, 71, 71, 81, 81, 85, 85, 87, 87, 93, 93, 100, 100, 104, 104, 107, 107, 108, 108, 111, 111, 112, 112, 115, 115, 119, 119, 130, 130, 205, 205, 234, 234, 245, 245], "q = (0, 0, 1/2)": [15, 15, 24, 24, 26, 26, 31, 31, 34, 34, 42, 42, 46, 46, 54, 54, 56, 56, 58, 58, 62, 62, 67, 67, 69, 69, 71, 71, 75, 75, 77, 77, 88, 88, 89, 89, 97, 97, 101, 101, 106, 106, 109, 109, 111, 111, 120, 120, 121, 121, 171, 171, 172, 172, 188, 188, 229, 229, 243, 243], "q = (0, 1/2, 0)": [18, 18, 19, 19, 35, 35, 35, 35, 38, 38, 43, 43, 44, 44, 48, 48, 52, 52, 59, 59, 60, 60, 62, 62, 66, 66, 70, 70, 79, 79, 82, 82, 86, 86, 87, 87, 99, 99, 102, 102, 107, 107, 107, 107, 110, 110, 113, 113, 118, 118, 119, 119, 180, 180, 204, 204, 229, 229, 246, 246], "q = (1/2, 1/2, 0)": [18, 18, 18, 18, 31, 31, 31, 31, 37, 37, 37, 37, 53, 53, 53, 53, 62, 62, 62, 62, 65, 65, 65, 65, 68, 68, 68, 68, 76, 76, 76, 76, 84, 84, 84, 84, 103, 103, 103, 103, 105, 105, 105, 105, 118, 118, 118, 118, 171, 171, 171, 171, 173, 173, 173, 173, 236, 236, 236, 236], "q = (1/2, 1/2, 1/2)": [18, 18, 18, 18, 25, 25, 25, 25, 36, 36, 36, 36, 38, 38, 38, 38, 61, 61, 61, 61, 62, 62, 62, 62, 74, 74, 74, 74, 80, 80, 80, 80, 87, 87, 87, 87, 99, 99, 99, 99, 108, 108, 108, 108, 110, 110, 110, 110, 126, 126, 126, 126, 184, 184, 184, 184, 238, 238, 238, 238], "q = (1/2, 0, 0)": [20, 20, 24, 24, 24, 24, 29, 29, 32, 32, 42, 42, 43, 43, 52, 52, 54, 54, 59, 59, 66, 66, 67, 67, 69, 69, 70, 70, 77, 77, 78, 78, 83, 83, 88, 88, 100, 100, 105, 105, 106, 106, 110, 110, 111, 111, 115, 115, 122, 122, 171, 171, 172, 172, 188, 188, 231, 231, 243, 243]}, "dispersion_cm-1": {"(ζ, 0, 0)": {"ζ = 0": [0, 0, 0, 27, 31, 32, 33, 34, 35, 37, 37, 44, 45, 46, 47, 49, 51, 51, 53, 56, 57, 58, 61, 61, 65, 70, 71, 75, 76, 78, 80, 82, 82, 85, 89, 92, 95, 101, 103, 106, 106, 107, 108, 109, 109, 110, 111, 112, 113, 114, 115, 122, 128, 203, 204, 205, 220, 237, 243, 251], "ζ = 1/4*": [13, 15, 24, 27, 28, 30, 31, 32, 34, 36, 40, 42, 45, 45, 46, 47, 51, 52, 56, 56, 59, 59, 63, 65, 70, 72, 74, 74, 77, 79, 79, 79, 80, 85, 88, 90, 98, 102, 104, 106, 107, 108, 108, 110, 111, 111, 112, 112, 121, 126, 133, 134, 146, 196, 196, 203, 223, 238, 240, 250], "ζ = 1/2": [20, 20, 24, 24, 24, 24, 29, 29, 32, 32, 42, 42, 43, 43, 52, 52, 54, 54, 59, 59, 66, 66, 67, 67, 69, 69, 70, 70, 77, 77, 78, 78, 83, 83, 88, 88, 100, 100, 105, 105, 106, 106, 110, 110, 111, 111, 115, 115, 122, 122, 171, 171, 172, 172, 188, 188, 231, 231, 243, 243]}, "(0, ζ, 0)": {"ζ = 0": [0, 0, 0, 27, 32, 32, 33, 33, 35, 37, 37, 44, 45, 46, 47, 49, 51, 51, 53, 56, 57, 58, 60, 61, 66, 70, 71, 75, 76, 78, 81, 81, 82, 85, 87, 92, 95, 101, 103, 106, 106, 107, 108, 109, 110, 110, 111, 111, 112, 114, 115, 122, 128, 203, 204, 205, 221, 237, 243, 251], "ζ = 1/4*": [9, 10, 23, 24, 26, 33, 34, 35, 36, 40, 42, 44, 46, 47, 48, 48, 51, 51, 53, 55, 57, 59, 61, 61, 68, 69, 71, 73, 76, 80, 81, 83, 83, 85, 87, 91, 96, 101, 101, 105, 106, 107, 107, 108, 110, 111, 112, 112, 114, 116, 121, 126, 139, 200, 203, 204, 223, 235, 243, 250], "ζ = 1/2": [18, 18, 19, 19, 35, 35, 35, 35, 38, 38, 43, 43, 44, 44, 48, 48, 52, 52, 59, 59, 60, 60, 62, 62, 66, 66, 70, 70, 79, 79, 82, 82, 86, 86, 87, 87, 99, 99, 102, 102, 107, 107, 107, 107, 110, 110, 113, 113, 118, 118, 119, 119, 180, 180, 204, 204, 229, 229, 246, 246]}, "(0, 0, ζ)": {"ζ = 0": [0, 0, 0, 27, 31, 32, 33, 33, 35, 37, 37, 45, 45, 46, 47, 49, 51, 51, 53, 56, 57, 58, 60, 61, 65, 70, 73, 75, 76, 78, 80, 81, 83, 85, 87, 93, 95, 101, 103, 106, 106, 108, 108, 109, 109, 110, 111, 111, 112, 113, 115, 122, 128, 203, 204, 205, 215, 237, 243, 251], "ζ = 1/4*": [13, 17, 20, 26, 29, 30, 32, 32, 33, 37, 39, 41, 43, 48, 48, 49, 52, 54, 55, 58, 58, 62, 63, 64, 66, 71, 73, 73, 77, 77, 78, 82, 84, 86, 89, 91, 96, 98, 101, 104, 106, 108, 109, 111, 111, 113, 113, 113, 122, 126, 133, 133, 145, 196, 196, 203, 219, 237, 239, 250], "ζ = 1/2": [15, 15, 24, 24, 26, 26, 31, 31, 34, 34, 42, 42, 46, 46, 54, 54, 56, 56, 58, 58, 62, 62, 67, 67, 69, 69, 71, 71, 75, 75, 77, 77, 88, 88, 89, 89, 97, 97, 101, 101, 106, 106, 109, 109, 111, 111, 120, 120, 121, 121, 171, 171, 172, 172, 188, 188, 229, 229, 243, 243]}}, "density_of_states": {"bin_width_cm-1": 20, "percent_of_modes": [4, 15, 15, 18, 12, 16, 6, 2, 2, 3, 1, 4, 3]}, "mean_frequency_cm-1": 91, "mean_frequency_by_element_cm-1": {"Cs": 47, "Pb": 70, "Cl": 113}, "debye_temperature_of_the_mean_frequency_K": 175, "widest_gap_cm-1": 8, "branch_groups": [{"branches": 56, "range_cm-1": [0, 207], "kinetic_energy_percent": {"Cl": 57, "Cs": 21, "Pb": 21}}, {"branches": 4, "range_cm-1": [215, 251], "kinetic_energy_percent": {"Cl": 96}}], "zero_point_energy_meV_per_atom": 16.9, "vibrational_free_energy_meV_per_atom": {"50 K": 14, "100 K": 4, "200 K": -31, "298 K": -78, "600 K": -267, "1000 K": -577}, "vibrational_entropy_J_per_K_mol_atoms": {"50 K": 12.6, "100 K": 25.4, "200 K": 41.1, "298 K": 50.8, "600 K": 68.0, "1000 K": 80.7}, "isochoric_heat_capacity_J_per_K_mol_atoms": {"50 K": 15.3, "100 K": 21.1, "200 K": 23.8, "298 K": 24.4, "600 K": 24.8, "1000 K": 24.9}, "isochoric_specific_heat_at_298_K_J_per_g_K": 0.273, "mean_on_site_force_constant_N_per_m": {"Cs": 22, "Pb": 77, "Cl": 34}, "rms_displacement_along_one_axis_at_298_K_Å": null, "rms_displacement_along_one_axis_at_0_K_Å": null, "rms_displacement_by_axis_at_298_K_Å": null}, "measured": ["Measured on CsPbCl3 (cubic perovskite, Pm-3m): Debye temperature 119 K (single crystal, 323 K, from elastic constants, isotropic Hill average from single-crystal elastic constants, ultrasonic pulse).", "Measured on CsPbCl3 (cubic perovskite, Pm-3m): Debye temperature 119 K (323 K, from elastic constants, from Hill average velocities, pulse ultrasonic elastic constants).", "Measured: heat capacity 121.4 J/(mol K) (298 K, pulse transient).", "Measured: heat capacity 121.4 J/(mol K), or 24.29 J/(K·mol of atoms) (298 K, pulse transient)."], "structure": {"cell": {"a": 8.013, "b": 11.23, "c": 7.682}, "sites": [["Cs", "4c", 0.0592, 0.25, 0.4824], ["Pb", "4a", 0, 0, 0], ["Cl", "4c", 0.4925, 0.25, 0.5655], ["Cl", "8d", 0.2011, 0.5343, 0.6971]], "relaxed_in": "r²SCAN+rVV10", "starting_structure": "a calculated one from the Open Quantum Materials Database"}, "ground_state": {"method": "r²SCAN+rVV10", "program": "dft", "energy_above_hull_meV_per_atom": 10, "magnetic_order": "none"}, "notes_on_the_results": {"notes": ["The optical frequencies at Γ are without the shift of the longitudinal modes, which takes none above the highest.", "The zone's boundary is listed only where a wave doubles the cell. The softest mode there has 52% of its kinetic energy on Cs, 34% on Cl and 15% on Pb. Cl moves furthest.", "A mode at Γ or on the zone's boundary is too soft, beside the calculation's noise, to be sure of its frequency or that it's real, so the displacements are unsettled and may be far off, and the sums at 50 to 200 K are less sure than the rest."]}, "run_times": {"this_property": ["r²SCAN+rVV10 single point (20 atoms, 32 k-points): 32 s on 4 vCPUs (AMD EPYC).", "r²SCAN+rVV10 single point, 80 runs: from 11 s (20 atoms, 32 k-points) to 34 s (40 atoms, 16 k-points) on 16 vCPUs, summing to 30 min.", "r²SCAN DFPT permittivity and Born charges with their ground state (20 atoms, 24 k-points, 100-point k-mesh for the density and further k-points of its own for the field's response): 71 s on 16 vCPUs (AMD EPYC).", "phonopy, phonon spectrum and thermal properties from given force constants (20 atoms): 6 s on 4 vCPUs (Intel Xeon).", "phonopy, phonon density of states from given force constants (20 atoms): 2 s on 4 vCPUs (Intel Xeon).", "phonopy, phonon dispersion from given force constants (20 atoms): 4 s on 4 vCPUs (Intel Xeon).", "Together these used 8.4 vCPU-hours."]}}